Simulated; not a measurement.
{"formula": "Tl2AgUBr8", "space_group": "P2/m", "property": "relaxed structure and formation energy", "method": {"name": "r²SCAN+U (U = 1 eV on uranium)", "program": "dft", "known_error": "On oxides and halides of Ce and uranium in our tests, it missed measured formation enthalpies by 0.04 eV per atom on average."}, "notes": ["A learned potential took the relaxation's first steps, and DFT finished it. No distortion of lower symmetry was looked for, except any that an order of spins or orbitals brings, so the crystal may be unstable against one.", "The values with spin–orbit coupling rest on a further run, with no atom moved and the spins started along c. All the others leave it out.", "The hull is built from a list of measured and predicted phases of these elements, in the same method. Most of those were relaxed by a learned potential and then loosely by DFT, which in a few left the potential's cell as it was.", "The energies of the metals with a U, and of O₂, F₂ and Cl₂, each have a shift that is fitted to measured formation enthalpies.", "A label such as Br1 counts that element's sites, in the structure's order.", "Our list of phases has no other structure of this formula, so none was compared.", "The moments on uranium are the spins alone, without the orbital moment, which opposes the spin and is usually as large or larger. The real moments on uranium, and their order, may be quite different, or they may vanish.", "Uranium has no stable isotope, so this crystal is radioactive.", "Its gap is called direct or indirect in the zone of the magnetic cell, which is twice as large as the crystal's primitive cell and folds its bands.", "The formation energy isn't corrected for spin–orbit coupling.", "In our tests on UO₂, CeO₂ and CeF₃, the gap in r²SCAN+U was about 1 to 3 eV too narrow (against the measured gaps in Chen and Kaltsoyannis, J. Phys. Chem. C 126, 11426, 2022; Lukens et al., Chemical Science, 2023; and Itoh et al., Journal of Luminescence, 2009).", "r²SCAN+U can choose the wrong magnetic order, or give one to a crystal that really has none."], "caution": "Some of these results are doubtful; see the notes after them.", "values": {"formation_energy_eV_per_atom": -1.07, "energy_above_hull_meV_per_atom": 57, "band_gap_eV": 0.9, "gap_is_direct": false, "least_direct_gap_eV": 0.97, "density_g_per_cm3": 4.97, "volume_Å3_per_atom": 38.84, "magnetic_order": "antiferromagnetic", "kind_of_order_is_decided_in_this_method": false, "net_moment_μB_per_formula_unit": 0.0, "band_gap_with_spin_orbit_eV": 0.83, "dimensions_of_bonding": 3, "is_polar": false, "nearest_neighbours_Å": {"Ag–Br": 2.51, "U–Br": 2.7, "Tl–Br": 3.13}, "neighbours": {"Tl": "6 Br (2 at 3.13, 2 at 3.40 and 2 at 3.47 Å) [TlBr₆ octahedron, uneven bonds, angles 74 to 102°]", "Ag": "6 Br (2 at 2.51 and 4 at 3.47 Å, the nearest two 180° apart)", "U": "6 Br at 2.70 Å [UBr₆ octahedron]", "Br1": "1 Ag at 2.51 Å and 2 Tl at 3.13 Å", "Br2": "1 U at 2.70 Å and 2 Tl at 3.40 Å", "Br3": "1 U at 2.70 Å, 1 Tl at 3.47 Å and 1 Ag at 3.47 Å"}, "lowest_mixture_of_other_formulas": [{"formula": "Tl2UBr6", "space_group": "P2_1/c", "share_of_atoms": 0.45, "formation_energy_eV_per_atom": -1.382, "structure_is_from": "Alexandria"}, {"formula": "TlUBr6", "space_group": "Cc", "share_of_atoms": 0.267, "formation_energy_eV_per_atom": -1.313, "structure_is_by_analogy": true}, {"formula": "Ag5Br6", "space_group": "C2/m", "share_of_atoms": 0.183, "formation_energy_eV_per_atom": -0.438, "structure_is_from": "Alexandria"}, {"formula": "TlBr2", "space_group": "Pnna", "share_of_atoms": 0.1, "formation_energy_eV_per_atom": -0.753, "structure_is_from": "the Materials Project"}], "energy_above_that_mixture_meV_per_atom": 57}, "structure": {"cell": {"a": 6.948, "b": 9.756, "c": 6.919, "beta": 96.4}, "sites": [["Tl", "2i", 0, 0.2279, 0], ["Ag", "1g", 0.5, 0, 0.5], ["U", "1h", 0.5, 0.5, 0.5], ["Br", "2m", 0.2795, 0, 0.1862], ["Br", "2n", 0.2821, 0.5, 0.1514], ["Br", "4o", 0.2748, 0.3002, 0.6243]], "relaxed_in": "r²SCAN+U (U = 1 eV on uranium)", "before_relaxation": {"source": "a calculated one from the Alexandria database", "space_group": "P2/m", "cell": {"a": 6.961, "b": 10.223, "c": 7.016, "beta": 97.52}, "sites": [["Tl", "2i", 0, 0.228, 0], ["Ag", "1g", 0.5, 0, 0.5], ["U", "1h", 0.5, 0.5, 0.5], ["Br", "2m", 0.2696, 0, 0.1915], ["Br", "2n", 0.2738, 0.5, 0.1552], ["Br", "4o", 0.2782, 0.3102, 0.626]]}}, "notes_on_the_results": {"notes": ["The lowest orders that were compared lie within 1 meV per magnetic atom of each other, so in this method the crystal would order only below about 10 K, if at all, unless other pairs of spins couple more strongly.", "Through its 6 Br, Tl shares edges with 2 Tl, and corners with 4 Ag and 4 U. Through its 6 Br, Ag shares edges with 2 U, and corners with 8 Tl. Through its 6 Br, U shares edges with 2 Ag, and corners with 8 Tl.", "The formation energy is relative to hcp Tl, fcc Ag, uranium's fitted energy and solid Br₂.", "The magnetic order is undecided, since the lowest states are too close to rank with confidence.", "Occupations of the f shells' natural orbitals, out of 1 for each spin, with U = 1 eV on uranium: U, majority 1.00, 0.30, 0.28, 0.27, 0.08 × 2, 0.07 and minority 0.16, 0.15 × 2, 0.07 × 3, 0.00. These 5f orbitals are found without spin–orbit coupling, which would mix them, so the real states are combinations of them.", "The electrons with a U may settle in several states, and this is the lowest that a search found in this cell.", "Spin–orbit coupling changes the gap by at most a third, and on average narrows the direct gaps by under a third of the least one, so the bands are taken not to be inverted by it."]}, "run_times": {"relaxation_and_ground_state": ["The learned potential PET-OMat, first guess at the structure, which DFT may not use (12 atoms): 6 s on 4 vCPUs (AMD EPYC).", "r²SCAN+U single point, 7 runs: from 34 s (12 atoms, 36 k-points, light settings) to 63 s (12 atoms, 24 k-points, spin-polarised) on 4 vCPUs (Intel Xeon), summing to 5.6 min.", "r²SCAN+U single point, 8 runs (spin-polarised): from 17 s to 65 s (both of those: 24 atoms, 16 k-points, light settings) on 16 vCPUs, summing to 5.0 min.", "r²SCAN+U search for the lowest filling of the orbitals, 2 runs (spin-polarised, light settings): 59 s (24 atoms, 3 k-points) and 86 s (12 atoms, 6 k-points) on 4 vCPUs (Intel Xeon).", "r²SCAN+U relaxation, 5 runs (spin-polarised): from 51 s (12 atoms, 48 k-points, 2 steps) to 9.6 min (12 atoms, 24 k-points, 16 steps) on 16 vCPUs (Intel Xeon), summing to 16 min.", "r²SCAN+U single point with band energies, 3 runs (24 atoms, spin-polarised): from 52 s (56 k-points, bands at 11 k-points) to 6.8 min (56 k-points, bands at 45 k-points) on 16 vCPUs, summing to 8.6 min.", "r²SCAN+U+SOC single point with band energies (24 atoms, 16 k-points, bands at 12 k-points): 11 min on 16 vCPUs (Intel Xeon).", "r²SCAN+U+SOC single point with band energies (24 atoms, 16 k-points, with a search for the band edges over many further k-points): 22 min on 32 vCPUs (AMD EPYC).", "Together these used 23 vCPU-hours."]}}